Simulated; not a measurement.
{"series": "recombinative desorption, as the cover of the other sites changes (reaction: H* + H* → H₂(g); crystal: Si; face: (001)-2×1; at neighbouring atoms of two dimers in one row (Ge–H and Ge–H))", "what_changes": "the cover of the other sites", "about": "These values are gathered from the members' own records, and the series may have further members that aren't given here. A pair of members is compared in the methods that have both. The methods disagree on it if two put it in opposite orders, each by more than any stated margin, and it's otherwise too close to tell if one is within that margin. Signs are counted likewise. A percentage is null where the mean size is within the margin. Agreement between methods doesn't show that they're right.", "quantities": [{"quantity": "the barrier from the lowest earlier minimum on the surface to the saddle, in eV", "methods_and_checks": ["Plane-wave PAW DFT on slabs in the DFT code, with no zero-point terms. A learned potential proposed the structures, r²SCAN+rVV10 converged them, and any other method is a single point on those. This sort of step missed our check against measurements. Against 6 measured barriers to the desorption of H₂ from Si, Ge and diamond, and of HCl and HBr from Ge, with zero-point terms added and the lowest of our mechanisms for each, r²SCAN+rVV10 was off by 0.33 eV on average (15% of their mean size), and too high in 4. On the same structures the error was 0.34 eV (15%) in HSE06-D3(BJ), 0.43 eV (19%) in rev-vdW-DF2, 0.49 eV (21%) in RPBE. Of 8 differences over 0.3 eV between those cases, r²SCAN+rVV10 had the right sign in 8, and was off by 0.63 eV (39%) on average. Most of the references rest on desorption peaks with an assumed prefactor, and are uncertain by about 15%. The largest misses, on diamond, are each for one mechanism. RPBE has no dispersion term, so can put a state that dispersion binds, as it does a large adsorbed molecule, far too high. The methods' agreement is therefore also counted without it."], "members": [{"member": "H", "r²SCAN+rVV10": 1.69, "HSE06-D3(BJ)": 1.73, "rev-vdW-DF2": 1.37, "RPBE": 1.41}, {"member": "none", "note": "Its own record lists a doubt.", "r²SCAN+rVV10": 1.64, "HSE06-D3(BJ)": 1.71, "rev-vdW-DF2": 1.39, "RPBE": 1.45}], "agreement": {"margin": 0.03, "all methods but RPBE": {"on_each_member's_sign": {"agree": 2, "disagree": 0}, "on_each_pair's_order": {"agree": 0, "disagree": 0, "too_close_to_tell": 1}}, "all methods": {"on_each_member's_sign": {"agree": 2, "disagree": 0}, "on_each_pair's_order": {"agree": 0, "disagree": 1}}, "HSE06-D3(BJ) against r²SCAN+rVV10": {"on_each_member's_sign": {"agree": 2, "disagree": 0}, "on_each_pair's_order": {"agree": 0, "disagree": 0, "too_close_to_tell": 1}, "mean_difference": 0.055, "mean_absolute_difference_as_percent_of_the_mean_size": 3.3, "mean_absolute_difference_in_changes_between_members_as_percent_of_their_mean_size": 60.0}, "rev-vdW-DF2 against r²SCAN+rVV10": {"on_each_member's_sign": {"agree": 2, "disagree": 0}, "on_each_pair's_order": {"agree": 0, "disagree": 0, "too_close_to_tell": 1}, "mean_difference": -0.285, "mean_absolute_difference_as_percent_of_the_mean_size": 17.1, "mean_absolute_difference_in_changes_between_members_as_percent_of_their_mean_size": 140.0}, "RPBE against r²SCAN+rVV10": {"on_each_member's_sign": {"agree": 2, "disagree": 0}, "on_each_pair's_order": {"agree": 0, "disagree": 1}, "mean_difference": -0.235, "mean_absolute_difference_as_percent_of_the_mean_size": 14.1, "mean_absolute_difference_in_changes_between_members_as_percent_of_their_mean_size": 180.0}}}, {"quantity": "the largest rise on the whole way from the reactants to the products, any desorption included, in eV", "methods_and_checks": ["Plane-wave PAW DFT on slabs in the DFT code, with no zero-point terms. A learned potential proposed the structures, r²SCAN+rVV10 converged them, and any other method is a single point on those. This sort of step missed our check against measurements. Against 6 measured barriers to the desorption of H₂ from Si, Ge and diamond, and of HCl and HBr from Ge, with zero-point terms added and the lowest of our mechanisms for each, r²SCAN+rVV10 was off by 0.33 eV on average (15% of their mean size), and too high in 4. On the same structures the error was 0.34 eV (15%) in HSE06-D3(BJ), 0.43 eV (19%) in rev-vdW-DF2, 0.49 eV (21%) in RPBE. Of 8 differences over 0.3 eV between those cases, r²SCAN+rVV10 had the right sign in 8, and was off by 0.63 eV (39%) on average. Most of the references rest on desorption peaks with an assumed prefactor, and are uncertain by about 15%. The largest misses, on diamond, are each for one mechanism. RPBE has no dispersion term, so can put a state that dispersion binds, as it does a large adsorbed molecule, far too high. The methods' agreement is therefore also counted without it."], "members": [{"member": "H", "r²SCAN+rVV10": 1.72, "HSE06-D3(BJ)": 1.77, "rev-vdW-DF2": 1.54, "RPBE": 1.43}, {"member": "none", "note": "Its own record lists a doubt.", "r²SCAN+rVV10": 1.64, "HSE06-D3(BJ)": 1.71, "rev-vdW-DF2": 1.39, "RPBE": 1.45}], "agreement": {"margin": 0.03, "all methods but RPBE": {"on_each_member's_sign": {"agree": 2, "disagree": 0}, "on_each_pair's_order": {"agree": 1, "disagree": 0}}, "all methods": {"on_each_member's_sign": {"agree": 2, "disagree": 0}, "on_each_pair's_order": {"agree": 0, "disagree": 0, "too_close_to_tell": 1}}, "HSE06-D3(BJ) against r²SCAN+rVV10": {"on_each_member's_sign": {"agree": 2, "disagree": 0}, "on_each_pair's_order": {"agree": 1, "disagree": 0}, "mean_difference": 0.06, "mean_absolute_difference_as_percent_of_the_mean_size": 3.6, "mean_absolute_difference_in_changes_between_members_as_percent_of_their_mean_size": 25.0}, "rev-vdW-DF2 against r²SCAN+rVV10": {"on_each_member's_sign": {"agree": 2, "disagree": 0}, "on_each_pair's_order": {"agree": 1, "disagree": 0}, "mean_difference": -0.215, "mean_absolute_difference_as_percent_of_the_mean_size": 12.8, "mean_absolute_difference_in_changes_between_members_as_percent_of_their_mean_size": 87.5}, "RPBE against r²SCAN+rVV10": {"on_each_member's_sign": {"agree": 2, "disagree": 0}, "on_each_pair's_order": {"agree": 0, "disagree": 0, "too_close_to_tell": 1}, "mean_difference": -0.24, "mean_absolute_difference_as_percent_of_the_mean_size": 14.3, "mean_absolute_difference_in_changes_between_members_as_percent_of_their_mean_size": 125.0}}}, {"quantity": "the reaction energy, in eV", "methods_and_checks": ["Plane-wave PAW DFT on slabs in the DFT code, with no zero-point terms. A learned potential proposed the structures, r²SCAN+rVV10 converged them, and any other method is a single point on those. This sort of step missed our check against measurements. Against 6 measured barriers to the desorption of H₂ from Si, Ge and diamond, and of HCl and HBr from Ge, with zero-point terms added and the lowest of our mechanisms for each, r²SCAN+rVV10 was off by 0.33 eV on average (15% of their mean size), and too high in 4. On the same structures the error was 0.34 eV (15%) in HSE06-D3(BJ), 0.43 eV (19%) in rev-vdW-DF2, 0.49 eV (21%) in RPBE. Of 8 differences over 0.3 eV between those cases, r²SCAN+rVV10 had the right sign in 8, and was off by 0.63 eV (39%) on average. Most of the references rest on desorption peaks with an assumed prefactor, and are uncertain by about 15%. The largest misses, on diamond, are each for one mechanism. RPBE has no dispersion term, so can put a state that dispersion binds, as it does a large adsorbed molecule, far too high. The methods' agreement is therefore also counted without it."], "members": [{"member": "H", "r²SCAN+rVV10": 1.72, "HSE06-D3(BJ)": 1.77, "rev-vdW-DF2": 1.54, "RPBE": 1.39}, {"member": "none", "note": "Its own record lists a doubt.", "r²SCAN+rVV10": 1.22, "HSE06-D3(BJ)": 1.14, "rev-vdW-DF2": 0.68, "RPBE": 0.53}], "agreement": {"margin": 0.03, "all methods but RPBE": {"on_each_member's_sign": {"agree": 2, "disagree": 0}, "on_each_pair's_order": {"agree": 1, "disagree": 0}}, "all methods": {"on_each_member's_sign": {"agree": 2, "disagree": 0}, "on_each_pair's_order": {"agree": 1, "disagree": 0}}, "HSE06-D3(BJ) against r²SCAN+rVV10": {"on_each_member's_sign": {"agree": 2, "disagree": 0}, "on_each_pair's_order": {"agree": 1, "disagree": 0}, "mean_difference": -0.015, "mean_absolute_difference_as_percent_of_the_mean_size": 4.4, "mean_absolute_difference_in_changes_between_members_as_percent_of_their_mean_size": 26.0}, "rev-vdW-DF2 against r²SCAN+rVV10": {"on_each_member's_sign": {"agree": 2, "disagree": 0}, "on_each_pair's_order": {"agree": 1, "disagree": 0}, "mean_difference": -0.36, "mean_absolute_difference_as_percent_of_the_mean_size": 24.5, "mean_absolute_difference_in_changes_between_members_as_percent_of_their_mean_size": 72.0}, "RPBE against r²SCAN+rVV10": {"on_each_member's_sign": {"agree": 2, "disagree": 0}, "on_each_pair's_order": {"agree": 1, "disagree": 0}, "mean_difference": -0.51, "mean_absolute_difference_as_percent_of_the_mean_size": 34.7, "mean_absolute_difference_in_changes_between_members_as_percent_of_their_mean_size": 72.0}}}]}